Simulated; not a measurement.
{"kind": "a ferroelectric domain wall in a random alloy", "material": "Al₀.₉₁₇Gd₀.₀₈₃N", "phase": "wurtzite (P6₃mc), whose non-polar parent has flat hexagonal layers. That phase is assumed, and needn't be the stable one, nor switch in practice", "condition": "on its own relaxed lattice", "wall": "180° wall on (10-10), the zigzag inversion boundary IDB*", "method": "Plane-wave PAW DFT at 0 K, with no applied field and no zero-point energy, in the DFT code, whose builds are named with the runs below. The main method is r²SCAN+rVV10, on whose forces the structures were relaxed. The periodic cell has 216 sites and two walls, and is 25 Å long. It holds one random arrangement (number 1), with the guests spread evenly over the planes, and its lattice is the single domain's, relaxed in the host's shape. The wall's energy is the mean of four walls, from two cells in which the domains have changed places, so that the alloy's local preference for either domain cancels. One wall was then put at four places, 2.7 Å apart, which climbing elastic bands join, with the wall held flat, so that all the rows of atoms in one plane reverse together. A wall that moves row by row meets lower barriers. The learned potential PET-MAD proposed starts and steps. It relaxed 6 shaken copies of each single domain, 11 of each place of the wall and several starting paths for each band, and DFT tried the lowest. A copy of a single domain in which a row had reversed wasn't counted, though in a rich alloy one can be lower. The values in r²SCAN, PBEsol, LDA and HSE06 are single points on the main method's structures, stretched as each one's lattice of the pure host is, which tend to agree better than separate relaxations would. In a rich alloy the pure host's stretch leaves the other methods under stress. The DFT code's energies are on a shifted 2×2×1 k-mesh, at a cutoff of 540 eV (510 in HSE06). Its search for lower electronic states was on for each of those points, which were closed shells, without spin. Gd's 4f shell is held in the core, as in a 3+ ion.", "numerical_checks": "One arrangement in a small cell is only a sample. Along one series of AlScN the wall's energy strayed from a smooth trend by up to about 20%. Barriers hold only for the cell that is named, since in AlN eight lone defects' effects on one changed by 100% of their mean size, on average, in a cell of twice the area.", "series": ["The 180° wall on (10-10), the zigzag inversion boundary IDB*, in AlN alloyed with Gd, in arrangement 1, changing the share of its Al that is replaced", "The 180° wall on (10-10), the zigzag inversion boundary IDB*, in AlN with about 8% of its Al replaced, in arrangement 1, changing the guests"], "lab_check": "No measured barrier or binding energy was found, nor any directly measured wall energy, so those are unchecked. The main method met five of six marks on walls' structure and gap, which were set beforehand. At GaN's (10-10) wall one domain's Ga layers lie 7.5 pm along c from the other's N layers, against a measured 8 ± 1 (7% less), and the wall expands by 4.7 pm, against 0 ± 4, which is the miss (1.7% of the planes' spacing; Labat et al., doi:10.1021/acsnano.5b03857). That plane is lower than (11-20), as is seen. The gap there is unchanged within 0.4%, where luminescence suggests a fall of 0.55% (arXiv:1607.04036). That met its mark only barely, so small changes of a gap shouldn't be trusted. In GaN with 31% Sc, the steps between facing columns are 2% larger for the metals, and 15% smaller for N, than those imaged in a film that its authors modelled at that share (arXiv:2312.08645).", "wall_energy_mJ_per_m2": {"r²SCAN+rVV10": 189, "r²SCAN": 179, "PBEsol": 184, "LDA": 195, "HSE06": 177}, "mean_barrier_of_the_three_steps_in_both_directions_mJ_per_m2": {"r²SCAN+rVV10": 540, "r²SCAN": 539, "PBEsol": 490, "LDA": 515, "HSE06": 536}, "agreement": "The methods agree on the sign of the wall's energy, and span 9% of the largest value. The methods agree on the sign of the mean barrier to one step of the wall, and span 9% of the largest value.", "frame": "The wall lies in the xy plane, with the domain A above it and B below, and a step moves it upwards, so that B grows. From the non-polar parent, A's cations are shifted against its anions towards +x, and B's towards −x, and at a 90° wall both towards +z as well. A row is a line of atoms along x.", "steps": [{"band": 1, "cations_in_the_rows_that_reverse": {"Al": 11, "Gd": 1}, "barrier_upwards_and_downwards_eV": {"r²SCAN+rVV10": [2.904, 3.631], "r²SCAN": [2.922, 3.637], "PBEsol": [2.651, 3.313], "LDA": [2.743, 3.427], "HSE06": [2.884, 3.618]}}, {"band": 2, "cations_in_the_rows_that_reverse": {"Al": 11, "Gd": 1}, "barrier_upwards_and_downwards_eV": {"r²SCAN+rVV10": [3.106, 3.227], "r²SCAN": [3.105, 3.226], "PBEsol": [2.832, 2.935], "LDA": [2.926, 3.035], "HSE06": [3.073, 3.191]}}, {"band": 3, "cations_in_the_rows_that_reverse": {"Al": 11, "Gd": 1}, "barrier_upwards_and_downwards_eV": {"r²SCAN+rVV10": [3.45, 3.063], "r²SCAN": [3.45, 3.065], "PBEsol": [3.152, 2.799], "LDA": [3.258, 2.894], "HSE06": [3.429, 3.038]}}], "in_r²SCAN+rVV10": {"lattice_Å": {"a": 3.165, "c": 5.048}, "shift_between_the_domains_as_a_share_of_the_pure_host's": 1.005, "wall's_area_in_the_cell_Å2": 95.9, "pure_host's_wall_energy_mJ_per_m2": 257, "bonds_and_charges": {"about": "An ion's neighbours are the counter-ions within 1.27 times the mean of its three shortest bonds.", "in_a_single_domain": {"Al": {"ions_by_number_of_neighbours": {"4": 99}, "shortest_mean_longest_bond_Å": [1.832, 1.903, 2.013], "least_and_most_Bader_charge": [2.48, 2.5]}, "N": {"least_and_most_Bader_charge": [-2.5, -2.14]}, "Gd": {"ions_by_number_of_neighbours": {"4": 9}, "shortest_mean_longest_bond_Å": [2.173, 2.212, 2.257], "least_and_most_Bader_charge": [1.86, 1.88]}}, "within_2.9_Å_of_the_walls": {"Al": {"ions_by_number_of_neighbours": {"4": 44}, "shortest_mean_longest_bond_Å": [1.83, 1.897, 2.046], "least_and_most_Bader_charge": [2.48, 2.5]}, "N": {"least_and_most_Bader_charge": [-2.51, -2.33]}, "Gd": {"ions_by_number_of_neighbours": {"4": 2, "5": 2}, "shortest_mean_longest_bond_Å": [2.165, 2.275, 2.748], "least_and_most_Bader_charge": [1.88, 1.9]}}}}, "gap_on_the_k-mesh,_which_misses_Γ,_in_a_single_domain_and_with_the_walls_eV": {"r²SCAN+rVV10": [4.67, 4.4], "HSE06": [5.46, 5.22]}, "structure_in_r²SCAN+rVV10": {"about": "The atoms within 2.9 Å of the plane where the domains were joined, in Å.", "cell": [[10.095, 0.0, 0.0], [0.0, 9.495, 0.0], [0.101, 1.586, 24.711]], "atoms": ["Al -0.327 6.224 -1.895", "N 2.724 6.311 -1.885", "Al -0.335 0.095 -1.888", "N 2.701 -0.018 -1.733", "Al -0.385 3.188 -1.832", "N 2.784 3.218 -1.811", "Al 4.651 6.299 -1.755", "N 7.925 6.053 -1.995", "Al 4.649 0.034 -1.706", "N 7.923 0.263 -1.979", "Al 4.678 3.177 -1.806", "N 7.810 3.179 -1.884", "Al 2.076 7.839 -0.995", "N 0.055 7.908 -1.004", "Al 2.129 1.666 -0.988", "N 0.220 1.622 -0.985", "Al 2.184 4.751 -0.923", "N 0.268 4.728 -0.936", "Gd 7.466 7.904 -0.932", "N 5.145 7.905 -0.840", "Al 7.221 1.656 -1.012", "N 5.278 1.623 -0.899", "Al 7.184 4.686 -1.008", "N 5.249 4.733 -0.907", "Al 0.228 7.841 0.950", "N 2.084 7.625 0.825", "Al 0.280 1.659 0.918", "N 2.167 1.840 0.847", "Al 0.348 4.742 0.970", "N 2.272 4.739 0.970", "Al 5.436 7.899 1.056", "N 7.353 7.899 1.305", "Al 5.480 1.627 0.969", "N 7.412 1.618 0.883", "Al 5.386 4.747 0.967", "N 7.318 4.734 0.878", "Gd 2.789 9.477 1.766", "N -0.185 9.513 1.854", "Al 2.883 3.218 1.831", "N -0.285 3.195 1.850", "Al 2.854 6.266 1.811", "N -0.296 6.282 1.886", "Al 7.937 9.593 1.884", "N 5.003 9.542 1.831", "Al 7.923 3.196 1.802", "N 4.804 3.168 1.846", "Al 7.902 6.206 1.874", "N 4.747 6.320 1.829"]}, "run_times": ["r²SCAN+rVV10 relaxation of the unit cell, with starts or steps proposed by the learned potential PET-MAD, and its Berry phases (4 atoms): 26 s on 8 vCPUs (AMD EPYC).", "r²SCAN+rVV10 relaxations and elastic bands of a clean wall in the DFT code, with starts or steps proposed by the learned potential PET-MAD (36 atoms): 259 s on 8 vCPUs (AMD EPYC).", "r²SCAN+rVV10 single points, with a search for lower electronic states (36 atoms): 39 s on 8 vCPUs (AMD EPYC).", "r²SCAN+rVV10 relaxations of the alloy's two single domains, in the DFT code, with starts or steps proposed by the learned potential PET-MAD (216 atoms): 265 s on 16 vCPUs (AMD EPYC).", "r²SCAN+rVV10 relaxations of the alloy with the wall at one place, in the DFT code, with starts or steps proposed by the learned potential PET-MAD, 5 runs (216 atoms): 157 to 189 s each on 16 vCPUs (AMD EPYC).", "r²SCAN+rVV10 elastic bands of one step of the wall, in the DFT code, with starts or steps proposed by the learned potential PET-MAD, 3 runs (216 atoms): 1,191 to 2,531 s each on 16 vCPUs (AMD EPYC).", "r²SCAN+rVV10 single points, with a search for lower electronic states (216 atoms): 1,077 s on 16 vCPUs (AMD EPYC).", "r²SCAN relaxation of the unit cell, with starts or steps proposed by the learned potential PET-MAD, and its Berry phases (4 atoms): 22 s on 8 vCPUs (AMD EPYC).", "r²SCAN single points, with a search for lower electronic states (216 atoms): 761 s on 16 vCPUs (AMD EPYC).", "PBEsol relaxation of the unit cell, with starts or steps proposed by the learned potential PET-MAD, and its Berry phases (4 atoms): 20 s on 8 vCPUs (AMD EPYC).", "PBEsol single points, with a search for lower electronic states (216 atoms): 1,385 s on 16 vCPUs (Intel Xeon).", "LDA relaxation of the unit cell, with starts or steps proposed by the learned potential PET-MAD, and its Berry phases (4 atoms): 17 s on 8 vCPUs (AMD EPYC).", "LDA single points, with a search for lower electronic states (216 atoms): 904 s on 16 vCPUs (AMD EPYC).", "HSE06 relaxation of the unit cell, with starts or steps proposed by the learned potential PET-MAD (4 atoms): 19 s on 8 vCPUs (AMD EPYC).", "HSE06 single points, with a search for lower electronic states (216 atoms): 123 s on one H200."]}